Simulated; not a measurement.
{"molecule": "TaF5(PMe3)", "what": "How pentafluoro(trimethylphosphine)tantalum ionises, takes up an electron and breaks into ions, in the gas", "formula": "C3H9F5PTa", "ligands": {"PMe3": "trimethylphosphine"}, "about": "Each species is calculated as one molecule in vacuum, in its lowest form found. Molecules are chosen to fill series, and some have never been made.", "series": ["The ions of TaF5L (L neutral), in the gas", "Ions by the loss of F from TaF5L (L neutral), in the gas", "Ions by the loss of L from TaF5L (L neutral), in the gas"], "method": {"program": "PySCF 2.15.1, with density fitting. Our own code converges most of its orbitals, by direct minimisation, moves the atoms, and does some of its sums in a faster order.", "structures": "Relaxed in ωB97X-D3(BJ) and def2-TZVP (def2-SVP on C and H past 12 atoms), with core potentials beyond Kr, and with diffuse s and p functions for an anion. Differences of its forces gave the harmonic vibrations. Hirshfeld's charges and spins rest on spherical, spin-restricted Hartree–Fock atoms in their ground configurations, with fractional fillings.", "search": "A neutral's shapes, conformers and spins were searched with the learned potential OrbMol-v2, and then with DFT. Each ion was relaxed in its likely spins, first in def2-SVP, from the neutral's structure, from forms that the potential proposed and, with up to 8 atoms, from stretched and bent ones. It's the lowest form that any start reached, even if its bonds changed. Other isomers weren't searched for, and may lie lower. For TaF4(PMe3)⁻, a low form with other bonds that the search had passed over was then tried in ωB97M-V. Whatever its spin, such a further form is given only if, with the shared terms, it's over 0.05 eV below the first in ωB97M-V, and below it in another functional too.", "energies": "Differences of single points on those structures, with all electrons and scalar relativity (X2C), in x2c-TZVPPall with diffuse s, p and d functions (on H, x2c-TZVPall with a diffuse s). Each electronic state is the lowest found in ωB97X-D3(BJ), and the other methods start from it. Open shells are unrestricted, and so is a singlet where that was found to lower it. The main method is ωB97M-V, whose VV10 term is added after convergence, and B2GP-PLYP is a double hybrid. Each species has the spin that is lowest in ωB97M-V, unless all three other functionals put another lower. PBE0, and r²SCAN more so, tend to spread a hole or an extra electron too widely, which makes such ions too stable. An anion counts only if it holds its electron, in ωB97M-V and at its own structure, since the energy of one that doesn't depends on the basis.", "shared_terms": "Every method's value includes the same spin–orbit shift, from two-component X2C with Boettger's screening, in a split-valence basis, with 30% exact and 70% non-collinear Slater exchange, whose spin part is scaled where a transition metal's spin would otherwise change. In tests that scaling itself lowered a state by up to 0.14 eV (2% of an ionisation energy), and which states had it isn't recorded. The shift can also miss much of a degenerate level's lowering, which matters most in small radicals of heavy metals. Adiabatic values and thresholds are for 0 K, with the same unscaled zero-point energies. Vertical ones have none. An affinity is positive where the anion lies below the neutral.", "neutrals_whose_search_was_refined_in_PBE0-D3(BJ)_in_dft": ["TaF5(PMe3)", "TaF5", "PMe3"]}, "checks_against_measurements": ["On 24 measured vertical ionisation energies of transition metals' compounds (d⁰ and d¹⁰ halides and oxides, metallocenes and two carbonyls), ωB97M-V is off by a mean of 0.22 eV (2.3%), which passes the limit of 5% that was set beforehand, as do its trends. It had no case like this one, so this counts as unchecked.", "On 23 measured adiabatic ionisation energies of transition metals' compounds (small oxides, carbonyls, Cp compounds and three monofluorides), ωB97M-V is off by a mean of 0.22 eV (2.9%), which passes the limit of 5% that was set beforehand, as do its trends. It had no case like this one, so this counts as unchecked.", "On 36 measured adiabatic electron affinities of transition metals' compounds (mostly oxides and carbonyls, with only two halides), ωB97M-V is off by a mean of 0.20 eV (9.8%), which passes the limit of 12% that was set beforehand, as do its trends. It had no case like this one, so this counts as unchecked.", "On 14 measured vertical detachment energies (two thirds of them of metal halides' closed-shell anions), ωB97M-V is off by a mean of 0.13 eV (2.7%), but that is too few to judge. It gave no value for 1 more. Its mean signed error is -2.0%, and its largest is 0.22 eV. Its differences between related molecules are 17% off, and 5 of the 5 that are clearly not zero have the right sign. The other methods' mean errors are PBE0-D3(BJ) 11.1% on 14, r²SCAN-D4 15.0% on 14, B2GP-PLYP-D3(BJ) 5.4% on 14, CCSD(T) 1.2% on 14.", "On 16 measured thresholds of dissociative ionisation (of halomethanes, three hydrides and three carbonyls), ωB97M-V is off by a mean of 0.25 eV (2.1%), which passes the limit of 3% that was set beforehand, as do its trends. It had no case like this one, so this counts as unchecked.", "Vertical affinities and the other thresholds have no check of their own."], "check_of_the_search": "120 of these molecules, of up to 25 atoms, were drawn at random and calculated again from other starts, with twice the search. Of 63 main-group ones, 59 kept their ionisation energies and adiabatic affinity within 0.05 eV (about 0.5% of an ionisation energy), and in 1 a value changed by over 0.2 eV or only one search found the ion. Of 57 with a transition metal, 54 kept their ionisation energies and adiabatic affinity within 0.05 eV (about 0.5% of an ionisation energy), and in none a value changed by over 0.2 eV or only one search found the ion.", "check_in_a_second_code": "Psi4 1.11 repeated ωB97M-V's single points for 56 small molecules drawn at random, from its own first guess and with no search for the electronic state. Of 99 adiabatic ionisation energies and affinities, 88 agree within 0.02 eV (about 0.2% of an ionisation energy, or 1% of an affinity), and 9 differ by over 0.1 eV. In 8 of those Psi4's total energies are the higher, as they would be if it stopped in a higher state. The median difference is 0.3 meV. ", "ionisation": {"vertical_ionisation_energy": {"eV": {"ωB97M-V": 10.31, "PBE0-D3(BJ)": 10.08, "r²SCAN-D4": 9.85, "B2GP-PLYP-D3(BJ)": 10.25}, "agreement": "They agree on its sign, and span 0.46 eV (4% of ωB97M-V's).", "of_which_eV": {"spin–orbit": 0.0}}, "adiabatic_ionisation_energy": {"the_ion_is": "loosely held pieces", "eV": {"ωB97M-V": 8.75, "PBE0-D3(BJ)": 8.56, "r²SCAN-D4": 8.48, "B2GP-PLYP-D3(BJ)": 8.76}, "agreement": "They agree on its sign, and span 0.28 eV (3% of ωB97M-V's).", "of_which_eV": {"zero-point": -0.04, "spin–orbit": -0.02}}, "the_ion's_relaxation_from_the_neutral's_structure_in_ωB97M-V_eV": -1.52, "the_orbital_that_is_emptied_in_ωB97M-V": {"percent_on": {"P 3p": 48, "F 2p": 13, "C 2p": 11, "H 1s": 9, "Ta 5d": 7, "P 3s": 6}, "rms_radius_Å": 2.0, "without_that_electron_it_is_a": "doublet"}, "notes": ["TaF5(PMe3)⁺ has 1 stretched or broken Ta–P bond (5.09 Å). Without the long bond, its pieces are TaF5 (Hirshfeld charge +0.09) and C3H9P (Hirshfeld charge +0.91).", "A spectrum is unlikely to show the adiabatic value, since that form is so unlike the neutral, and a barrier may lie between them.", "In the search's def2-SVP, the lowest form with the neutral's bonds is a doublet 0.1 eV higher, which may not be a minimum."]}, "attachment": {"adiabatic_electron_affinity": {"eV": {"ωB97M-V": 0.64, "PBE0-D3(BJ)": 0.54, "r²SCAN-D4": 0.46, "B2GP-PLYP-D3(BJ)": 0.49}, "agreement": "They agree on its sign, and span 0.18 eV (28% of ωB97M-V's).", "of_which_eV": {"zero-point": 0.07, "spin–orbit": 0.01}}, "anion's_vertical_detachment_energy": {"eV": {"ωB97M-V": 1.4, "PBE0-D3(BJ)": 1.32, "r²SCAN-D4": 1.18, "B2GP-PLYP-D3(BJ)": 1.23}, "agreement": "They agree on its sign, and span 0.22 eV (16% of ωB97M-V's).", "of_which_eV": {"spin–orbit": 0.04}}, "the_extra_electron's_orbital_in_the_relaxed_anion_in_ωB97M-V": {"percent_on": {"Ta 5d": 66, "F 2p": 17, "beyond the free atoms' filled and partly filled shells": 9}, "rms_radius_Å": 1.6, "without_that_electron_it_is_a": "singlet"}, "notes": ["At the neutral's structure, TaF5(PMe3)⁻ isn't bound in these calculations, so no vertical affinity is given.", "With its dipole of 6.4 D in ωB97M-V, the neutral probably does hold an electron at its own structure, in a diffuse orbital, by up to a few tenths of an eV."]}, "breaking": {"a_threshold_is": "The least energy that an electron has to bring, for two parts at rest in their lowest forms. An ion can appear later than that, since no barrier or rate of breaking is calculated, and attachment happens only at the molecule's resonances, which aren't calculated either. A negative threshold means that the step gives out energy. To break a bond into neutrals or an ion pair, an electron usually has to excite the molecule first, which can take several eV more than the energy given. Only the breaks that are listed were calculated, and another, such as one within a ligand or the loss of H2 or HX, may need less.", "breaks": [{"parts": [{"species": "TaF4(PMe3)", "name": "tetrafluoro(trimethylphosphine)tantalum", "spins": {"TaF4(PMe3)": "doublet", "TaF4(PMe3)⁺": "singlet", "TaF4(PMe3)⁻": "singlet"}, "in_ωB97M-V_eV": {"adiabatic ionisation energy": 6.09, "adiabatic electron affinity, to TaF4(PMe3)⁻ (as loosely held pieces)": 1.24}, "notes": ["TaF4(PMe3)⁻ has 1 stretched or broken Ta–P bond (5.34 Å). Without the long bond, its pieces are TaF4 (Hirshfeld charge -0.89) and C3H9P (Hirshfeld charge -0.11).", "In the search's def2-SVP, the lowest form with the neutral's bonds is a singlet 0.2 eV higher, which may not be a minimum."]}, {"species": "F", "name": "fluorine atom", "spins": {"F": "doublet", "F⁺": "triplet", "F⁻": "singlet"}, "in_ωB97M-V_eV": {"adiabatic ionisation energy": 17.43, "adiabatic electron affinity": 3.34}}], "thresholds": [{"bond dissociation energy at 0 K": "TaF5(PMe3) → TaF4(PMe3) + F", "eV": {"ωB97M-V": 6.2, "PBE0-D3(BJ)": 6.09, "r²SCAN-D4": 6.33, "B2GP-PLYP-D3(BJ)": 6.27}, "agreement": "They agree on its sign, and span 0.24 eV (4% of ωB97M-V's).", "of_which_eV": {"zero-point": -0.09, "spin–orbit": -0.01}}, {"dissociative ionisation": "e⁻ + TaF5(PMe3) → TaF4(PMe3)⁺ + F + 2 e⁻", "eV": {"ωB97M-V": 12.29, "PBE0-D3(BJ)": 12.04, "r²SCAN-D4": 12.2, "B2GP-PLYP-D3(BJ)": 12.24}, "agreement": "They agree on its sign, and span 0.25 eV (2% of ωB97M-V's).", "of_which_eV": {"zero-point": -0.04, "spin–orbit": -0.02}, "dissociation_energy_of_TaF5(PMe3)⁺_into_these_in_ωB97M-V_eV": 3.55}, {"dissociative ionisation": "e⁻ + TaF5(PMe3) → TaF4(PMe3) + F⁺ + 2 e⁻", "eV": {"ωB97M-V": 23.63, "PBE0-D3(BJ)": 23.52, "r²SCAN-D4": 23.85, "B2GP-PLYP-D3(BJ)": 23.64}, "agreement": "They agree on its sign, and span 0.33 eV (1% of ωB97M-V's).", "of_which_eV": {"zero-point": -0.09, "spin–orbit": -0.01}, "dissociation_energy_of_TaF5(PMe3)⁺_into_these_in_ωB97M-V_eV": 14.89}, {"dissociative attachment": "e⁻ + TaF5(PMe3) → TaF4(PMe3)⁻ (as loosely held pieces) + F", "eV": {"ωB97M-V": 4.96, "PBE0-D3(BJ)": 5.13, "r²SCAN-D4": 5.39, "B2GP-PLYP-D3(BJ)": 5.2}, "agreement": "They agree on its sign, and span 0.43 eV (9% of ωB97M-V's).", "of_which_eV": {"zero-point": -0.13, "spin–orbit": -0.01}, "dissociation_energy_of_TaF5(PMe3)⁻_into_these_in_ωB97M-V_eV": 5.6}, {"dissociative attachment": "e⁻ + TaF5(PMe3) → TaF4(PMe3) + F⁻", "eV": {"ωB97M-V": 2.87, "PBE0-D3(BJ)": 2.87, "r²SCAN-D4": 3.04, "B2GP-PLYP-D3(BJ)": 2.92}, "agreement": "They agree on its sign, and span 0.17 eV (6% of ωB97M-V's).", "of_which_eV": {"zero-point": -0.09, "spin–orbit": -0.01}, "dissociation_energy_of_TaF5(PMe3)⁻_into_these_in_ωB97M-V_eV": 3.51}, {"ion pair": "e⁻ + TaF5(PMe3) → TaF4(PMe3)⁺ + F⁻ + e⁻", "eV": {"ωB97M-V": 8.96, "PBE0-D3(BJ)": 8.82, "r²SCAN-D4": 8.91, "B2GP-PLYP-D3(BJ)": 8.89}, "agreement": "They agree on its sign, and span 0.14 eV (2% of ωB97M-V's).", "of_which_eV": {"zero-point": -0.04, "spin–orbit": -0.02}}]}, {"parts": [{"species": "TaF5", "name": "tantalum pentafluoride", "spins": {"TaF5": "singlet", "TaF5⁺": "doublet", "TaF5⁻": "doublet"}, "in_ωB97M-V_eV": {"adiabatic ionisation energy": 13.36, "adiabatic electron affinity": 1.2}}, {"species": "PMe3", "name": "trimethylphosphine", "spins": {"PMe3": "singlet", "PMe3⁺": "doublet"}, "in_ωB97M-V_eV": {"adiabatic ionisation energy": 7.79}, "notes": ["No form of PMe3⁻ was found that holds its electron and lies less than 1 eV above PMe3, in ωB97X-D3(BJ) and without zero-point energy."]}], "thresholds": [{"bond dissociation energy at 0 K": "TaF5(PMe3) → TaF5 + PMe3", "eV": {"ωB97M-V": 1.26, "PBE0-D3(BJ)": 1.29, "r²SCAN-D4": 1.26, "B2GP-PLYP-D3(BJ)": 1.4}, "agreement": "They agree on its sign, and span 0.14 eV (11% of ωB97M-V's).", "of_which_eV": {"zero-point": -0.05, "spin–orbit": -0.03}}, {"dissociative ionisation": "e⁻ + TaF5(PMe3) → TaF5⁺ + PMe3 + 2 e⁻", "eV": {"ωB97M-V": 14.62, "PBE0-D3(BJ)": 14.56, "r²SCAN-D4": 14.58, "B2GP-PLYP-D3(BJ)": 14.78}, "agreement": "They agree on its sign, and span 0.22 eV (2% of ωB97M-V's).", "of_which_eV": {"zero-point": -0.08, "spin–orbit": -0.06}, "dissociation_energy_of_TaF5(PMe3)⁺_into_these_in_ωB97M-V_eV": 5.87}, {"dissociative ionisation": "e⁻ + TaF5(PMe3) → TaF5 + PMe3⁺ + 2 e⁻", "eV": {"ωB97M-V": 9.05, "PBE0-D3(BJ)": 8.87, "r²SCAN-D4": 8.77, "B2GP-PLYP-D3(BJ)": 9.08}, "agreement": "They agree on its sign, and span 0.31 eV (3% of ωB97M-V's).", "of_which_eV": {"zero-point": -0.07, "spin–orbit": -0.03}, "dissociation_energy_of_TaF5(PMe3)⁺_into_these_in_ωB97M-V_eV": 0.3}, {"dissociative attachment": "e⁻ + TaF5(PMe3) → TaF5⁻ + PMe3", "eV": {"ωB97M-V": 0.06, "PBE0-D3(BJ)": 0.19, "r²SCAN-D4": 0.23, "B2GP-PLYP-D3(BJ)": 0.29}, "agreement": "They agree on its sign, and span 0.23 eV (383% of ωB97M-V's).", "of_which_eV": {"zero-point": -0.1, "spin–orbit": -0.01}, "dissociation_energy_of_TaF5(PMe3)⁻_into_these_in_ωB97M-V_eV": 0.7}, {"ion pair": "e⁻ + TaF5(PMe3) → TaF5⁻ + PMe3⁺ + e⁻", "eV": {"ωB97M-V": 7.85, "PBE0-D3(BJ)": 7.76, "r²SCAN-D4": 7.74, "B2GP-PLYP-D3(BJ)": 7.97}, "agreement": "They agree on its sign, and span 0.23 eV (3% of ωB97M-V's).", "of_which_eV": {"zero-point": -0.12, "spin–orbit": -0.01}}]}], "notes": ["In ωB97M-V the lowest dissociative ionisation here is e⁻ + TaF5(PMe3) → TaF5 + PMe3⁺ + 2 e⁻, at 9.05 eV. It's the lowest in the other methods too.", "In ωB97M-V the lowest dissociative attachment here is e⁻ + TaF5(PMe3) → TaF5⁻ + PMe3, at 0.06 eV. It's the lowest in the other methods too."]}, "structures": [{"species": "TaF5(PMe3)", "spin": "singlet", "in_ωB97X-D3(BJ)": {"parts": [{"part": "Ta", "count": 1, "Hirshfeld_charge_e": 0.8}, {"part": "F", "count": 1, "distances_Å": {"Ta–F": 1.876}, "Hirshfeld_charge_e": -0.22}, {"part": "F", "count": 4, "distances_Å": {"Ta–F": 1.892}, "Hirshfeld_charge_e": -0.24}, {"part": "PMe3", "count": 1, "distances_Å": {"Ta–P": 2.663}, "Hirshfeld_charge_e": 0.38}], "angles_degrees": {"F–Ta–F": [89, 98, 164], "F–Ta–P": [81, 83, 178]}, "zero_point_energy_eV": 3.447, "atoms_Å": "Ta 0.000 0.000 0.000; F 0.973 -1.588 0.224; F -0.627 0.185 1.776; F -1.665 -0.779 -0.466; F 0.360 0.267 -1.842; F 1.380 1.230 0.406; C -0.445 3.734 -0.390; P -1.429 2.214 -0.383; C -2.716 2.464 0.866; C -2.295 2.184 -1.973; H -1.072 4.619 -0.575; H 0.066 3.834 0.578; H 0.324 3.655 -1.172; H -2.244 2.542 1.855; H -3.376 1.584 0.873; H -3.306 3.369 0.659; H -1.553 2.086 -2.779; H -2.950 1.302 -2.002; H -2.892 3.096 -2.123"}}, {"species": "TaF5(PMe3)⁺", "spin": "doublet", "⟨S²⟩_in_ωB97M-V": 0.75, "starts_relaxed": {"by the learned potential": 20, "by DFT": 4}, "in_ωB97X-D3(BJ)": {"parts": [{"part": "Ta", "count": 1, "Hirshfeld_charge_e": 1.06, "Hirshfeld_spin": 0.0}, {"part": "F", "count": 2, "distances_Å": {"Ta–F": 1.841}, "Hirshfeld_charge_e": -0.17, "Hirshfeld_spin": 0.0}, {"part": "F", "count": 2, "distances_Å": {"Ta–F": 1.852}, "Hirshfeld_charge_e": -0.19, "Hirshfeld_spin": 0.0}, {"part": "F", "count": 1, "distances_Å": {"Ta–F": 1.931}, "Hirshfeld_charge_e": -0.24, "Hirshfeld_spin": 0.0}, {"part": "PMe3", "count": 1, "distances_Å": {"Ta–P": 5.094}, "Hirshfeld_charge_e": 0.91, "Hirshfeld_spin": 1.0}], "angles_degrees": {"F–Ta–F": [86, 88, 89, 91, 93, 119, 120, 177], "F–Ta–P": [13, 73, 94, 95, 164]}, "zero_point_energy_eV": 3.41, "atoms_Å": "Ta 0.000 0.000 0.000; F 1.817 0.158 -0.249; F 0.196 -1.053 1.511; F -0.925 -1.311 -0.903; F -0.914 1.292 0.961; F -0.262 1.154 -1.526; C 0.509 3.601 -3.488; P -1.261 3.699 -3.268; C -2.131 2.293 -3.946; C -1.747 4.088 -1.593; H 0.982 4.522 -3.119; H 0.877 2.734 -2.915; H 0.744 3.467 -4.554; H -1.819 1.395 -3.385; H -1.873 2.172 -5.008; H -3.215 2.440 -3.844; H -2.836 4.234 -1.547; H -1.459 3.248 -0.939; H -1.239 5.005 -1.262"}}, {"species": "TaF5(PMe3)⁻", "spin": "doublet", "⟨S²⟩_in_ωB97M-V": 0.75, "starts_relaxed": {"by the learned potential": 20, "by DFT": 3}, "in_ωB97X-D3(BJ)": {"parts": [{"part": "Ta", "count": 1, "Hirshfeld_charge_e": 0.5, "Hirshfeld_spin": 0.69}, {"part": "F", "count": 1, "distances_Å": {"Ta–F": 1.963}, "Hirshfeld_charge_e": -0.34, "Hirshfeld_spin": 0.04}, {"part": "F", "count": 2, "distances_Å": {"Ta–F": 2.001}, "Hirshfeld_charge_e": -0.36, "Hirshfeld_spin": 0.06}, {"part": "F", "count": 1, "distances_Å": {"Ta–F": 1.933}, "Hirshfeld_charge_e": -0.28, "Hirshfeld_spin": 0.01}, {"part": "F", "count": 1, "distances_Å": {"Ta–F": 1.945}, "Hirshfeld_charge_e": -0.28, "Hirshfeld_spin": 0.01}, {"part": "PMe3", "count": 1, "distances_Å": {"Ta–P": 2.563}, "Hirshfeld_charge_e": 0.12, "Hirshfeld_spin": 0.14}], "angles_degrees": {"F–Ta–F": [88, 89, 90, 99, 101, 161, 177], "F–Ta–P": [77, 83, 91, 92, 176]}, "zero_point_energy_eV": 3.38, "atoms_Å": "Ta 0.000 0.000 0.000; F -1.213 -0.287 -1.516; F -1.198 -1.151 1.116; F 1.132 1.144 -1.193; F 1.220 -1.480 -0.238; F -0.825 1.594 0.749; C 0.709 0.467 3.641; P 1.513 0.520 2.003; C 2.224 2.201 1.979; C 2.969 -0.552 2.215; H 1.389 0.752 4.461; H -0.152 1.152 3.614; H 0.320 -0.548 3.805; H 1.389 2.915 1.922; H 2.817 2.310 1.059; H 2.844 2.415 2.864; H 3.577 -0.260 3.086; H 3.575 -0.501 1.299; H 2.626 -1.591 2.326"}}], "run_times": ["ωB97X-D3(BJ) relaxations of a neutral species, with its vibrations, and its single points in four functionals and with spin–orbit coupling, and its ions at that structure, its Hartree–Fock orbitals and its dipole in small fields, in PySCF, 2 runs (18 to 19 atoms): 1,211 to 1,227 s each on 16 vCPUs (AMD EPYC, Intel Xeon).", "search over the ions' shapes, conformers and spins, with the learned potential OrbMol-v2, 4 runs (6 to 19 atoms): 24 to 107 s each on 4 vCPUs (AMD EPYC).", "ωB97X-D3(BJ) relaxations of a cation, with its vibrations, and its single points in four functionals and with spin–orbit coupling, in PySCF, 2 runs (18 to 19 atoms): 1,032 to 1,433 s each on 16 vCPUs (AMD EPYC, Intel Xeon).", "ωB97X-D3(BJ) relaxations of an anion, with its vibrations, and its single points in four functionals and with spin–orbit coupling, in PySCF, 2 runs (18 to 19 atoms): 1,609 to 1,982 s each on 16 vCPUs (AMD EPYC).", "search over shapes, conformers and spins, with the learned potential OrbMol-v2 (18 atoms): 64 s on 4 vCPUs (AMD EPYC).", "ωB97X-D3(BJ) relaxations of an anion, with a single point in ωB97M-V, in PySCF (18 atoms): 107 s on 8 vCPUs (AMD EPYC).", "ωB97X-D3(BJ) relaxations of a neutral species, with its vibrations, and its single points in four functionals and with spin–orbit coupling, and its ions at that structure, its Hartree–Fock orbitals and its dipole in small fields, in PySCF, 2 runs (1 to 13 atoms): 14 to 248 s each on 4 vCPUs (AMD EPYC).", "ωB97X-D3(BJ) relaxations of a cation, with its vibrations, and its single points in four functionals and with spin–orbit coupling, in PySCF, 2 runs (1 to 13 atoms): 10 to 298 s each on 4 vCPUs (AMD EPYC).", "ωB97X-D3(BJ) relaxations of an anion, with its vibrations, and its single points in four functionals and with spin–orbit coupling, in PySCF (1 atoms): 13 s on 4 vCPUs (AMD EPYC).", "ωB97X-D3(BJ) relaxations of a neutral species, with its vibrations, and its single points in four functionals and with spin–orbit coupling, and its ions at that structure, its Hartree–Fock orbitals and its dipole in small fields, in PySCF (6 atoms): 746 s on 8 vCPUs (AMD EPYC).", "ωB97X-D3(BJ) relaxations of a cation, with its vibrations, and its single points in four functionals and with spin–orbit coupling, in PySCF (6 atoms): 692 s on 8 vCPUs (AMD EPYC).", "ωB97X-D3(BJ) relaxations of an anion, with its vibrations, and its single points in four functionals and with spin–orbit coupling, in PySCF (6 atoms): 844 s on 8 vCPUs (AMD EPYC).", "ωB97X-D3(BJ) relaxations of an anion, in PySCF (13 atoms): 48 s on 4 vCPUs (AMD EPYC)."]}